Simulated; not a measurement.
{"formula": "LaY6Sc", "space_group": "P4/mmm", "property": "a calculation that gave no result", "of": {"calculation": "the spins' linear response", "settings": {"transition": "Néel", "functional": "r2SCAN"}}, "method": {"name": "the spins' linear response, for the crystal as relaxed in r²SCAN", "program": "dft"}, "notes": ["The remaining notes are on the crystal's structure and ground state.", "r²SCAN can give a metal moments that are too large, or that the real one lacks, and can choose the wrong order."], "structure": {"cell": {"a": 5.229, "c": 9.687}, "sites": [["La", "1a", 0, 0, 0], ["Y", "1c", 0.5, 0.5, 0], ["Y", "1d", 0.5, 0.5, 0.5], ["Y", "4i", 0, 0.5, 0.2556], ["Sc", "1b", 0, 0, 0.5]], "relaxed_in": "r²SCAN", "starting_structure": "a calculated one from the Alexandria database"}, "ground_state": {"method": "r²SCAN", "program": "dft", "energy_above_hull_meV_per_atom": 66, "magnetic_order": "antiferromagnetic"}, "notes_on_the_results": {"notes": ["The calculation in r²SCAN gave no ordering temperature. The order doesn't hold on the finer mesh, since some of its spins turn over, so there are no values."]}, "run_times": {"this_calculation": ["r²SCAN single point (16 atoms, 32 k-points, spin-polarised, light settings): 43 s on 4 vCPUs (AMD EPYC).", "r²SCAN single point with exchange couplings (16 atoms, 200 k-points, spin-polarised): 36 min on 16 vCPUs (AMD EPYC).", "Together these used 9.7 vCPU-hours."]}}